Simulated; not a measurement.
{"formula": "In(IO3)2(OH)·H2O", "space_group": "P-1", "property": "effective masses", "method": {"name": "r²SCAN+rVV10 without spin–orbit coupling or phonons, as the bare bands' conductivity masses, averaged over each edge's carriers at 300 K", "program": "The DFT code and BoltzTraP2 26.3.1", "known_error": "We have no test on bands as narrow as its holes', whose masses depend strongly on the functional, and whose real carriers often hop as small polarons, while in our tests the electrons' masses of 12 semiconductors were 8% off HSE06's."}, "notes": ["A carrier's mass is the harmonic mean over directions.", "The distance to the next band is the least at one k-point, among the states within 0.1 eV of the edge.", "Spin–orbit coupling on its heavy atoms can change the masses markedly.", "Coordinates of k are in the reciprocal axes of the conventional cell.", "The remaining notes are on the crystal's structure and ground state.", "The gap in r²SCAN+rVV10 is typically 20 to 30% too narrow, by our tests."], "structure": {"cell": {"a": 6.632, "b": 7.277, "c": 7.666, "alpha": 101.12, "beta": 92.41, "gamma": 105.11}, "sites": [["In", "1a", 0, 0, 0], ["In", "1b", 0, 0, 0.5], ["H", "2i", 0.0243, 0.2523, 0.2977], ["H", "2i", 0.1867, 0.5438, 0.4493], ["H", "2i", 0.2384, 0.517, 0.2555], ["I", "2i", 0.2812, 0.4415, 0.8358], ["I", "2i", 0.4831, 0.0229, 0.2629], ["O", "2i", 0.0431, 0.8911, 0.7302], ["O", "2i", 0.1215, 0.4906, 0.3284], ["O", "2i", 0.1207, 0.2952, 0.9725], ["O", "2i", 0.1949, 0.2877, 0.6155], ["O", "2i", 0.2917, 0.9362, 0.4164], ["O", "2i", 0.3028, 0.9594, 0.059], ["O", "2i", 0.4751, 0.6293, 0.1431], ["O", "2i", 0.4805, 0.7188, 0.6771]], "relaxed_in": "r²SCAN+rVV10", "starting_structure": "a measured one from the Crystallography Open Database"}, "values": {"electron_mass_mₑ": 1.2, "electron_masses_by_direction_mₑ": {"at 12° from c": 0.61, "at 23° from [110]": 1.4, "at 7° from [1−10]": 7.9}, "electron_density_of_states_mass_mₑ": 2.5, "effective_density_of_conduction_states_at_300_K_per_cm3": 9.7e+19, "conduction_bottom_at": "near k = (0.23, −0.16, 0.51)", "distance_to_the_next_conduction_band_eV": 0.0, "hole_mass_mₑ": 7.7, "hole_masses_by_direction_mₑ": {"at 15° from [11−1]": 4.2, "at 9° from [111]": 9.8, "at 15° from [1−10]": 21}, "hole_density_of_states_mass_mₑ": 8.6, "effective_density_of_valence_states_at_300_K_per_cm3": 6.4e+20, "valence_top_at": "zone-boundary point k = (0, 0.5, 0)", "distance_to_the_next_valence_band_eV": 0.0}, "ground_state": {"method": "r²SCAN+rVV10", "program": "dft", "energy_above_hull_meV_per_atom": 6, "magnetic_order": "none"}, "run_times": {"this_property": ["r²SCAN+rVV10 single point with band energies, 6 runs (28 atoms, 36 k-points): from 10 s (bands at 1 k-point) to 64 s (bands at 320 k-points) on 16 vCPUs (AMD EPYC), summing to 3.1 min.", "BoltzTraP2, band interpolation and Boltzmann transport (28 atoms, 8 bands, 602 irreducible k-points): 7 s on 4 vCPUs (AMD EPYC).", "Together these used 50 vCPU-minutes."]}}